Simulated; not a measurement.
{"formula": "Sc3OCl7", "space_group": "P3m1", "property": "spin–orbit splittings at the band edges", "method": {"name": "r²SCAN with spin–orbit coupling", "program": "dft", "known_error": "In our tests on 11 semiconductors with no atom heavier than tellurium, r²SCAN's split-off energies were typically 5% under the measured ones (in Carrier and Wei, arXiv:cond-mat/0403409), while its gaps are usually too narrow, and its spin splittings have had only one test against measurement (Sakano et al., arXiv:1205.3005)."}, "notes": ["The bands, and so the gap, were made self-consistent with spin–orbit coupling, with no atom moved.", "The remaining notes are on the crystal's structure and ground state.", "The gap of a halide in r²SCAN+rVV10 is typically 25 to 35% too narrow, by our tests."], "values": {"r²SCAN_gap_without_the_coupling_eV": 3.88, "r²SCAN_gap_with_the_coupling_eV": 3.87, "valence_top_at": "Γ", "conduction_bottom_at": "Γ", "valence_spin_splitting_meV": 0, "valence_spin_splitting_coefficient_α_eV_Å": "under 0.05", "conduction_spin_splitting_meV": 0, "conduction_spin_splitting_coefficient_α_eV_Å": "under 0.05"}, "structure": {"cell": {"a": 7.085, "c": 5.83}, "sites": [["Sc", "3d", 0.1538, 0.8462, 0], ["O", "1a", 0, 0, 0.1185], ["Cl", "1b", "1/3", "2/3", 0.7524], ["Cl", "3d", 0.4977, 0.5023, 0.2303], ["Cl", "3d", 0.833, 0.167, 0.7399]], "relaxed_in": "r²SCAN+rVV10", "starting_structure": "a calculated one from the Alexandria database"}, "ground_state": {"method": "r²SCAN+rVV10", "program": "dft", "energy_above_hull_meV_per_atom": 51, "magnetic_order": "none"}, "notes_on_the_results": {"notes": ["Without the coupling, neither edge is a threefold level that lies clear of the other bands, so no split-off energy is given.", "Spins at the valence edge: the band's two branches lie within 1 meV of each other. Near Γ they have no splitting that is linear in k, or one with a coefficient under 0.05 eV Å.", "Spins at the conduction edge: the band's two branches lie within 1 meV of each other. Near Γ they have no splitting that is linear in k, or one with a coefficient under 0.05 eV Å."]}, "run_times": {"this_property": ["r²SCAN single point, 2 runs (11 atoms): 14 s (48 k-points) and 27 s (189 k-points) on 4 vCPUs (Intel Xeon).", "r²SCAN single point with band energies, 5 runs (11 atoms, 48 k-points): from 18 s (bands at 12 k-points) to 24 s (bands at 55 k-points) on 4 vCPUs (Intel Xeon), summing to 1.7 min.", "r²SCAN+SOC single point with band energies (11 atoms, 48 k-points, with a search for the band edges over many further k-points): 18 s on 16 vCPUs (Intel Xeon).", "Together these used 14 vCPU-minutes."]}}